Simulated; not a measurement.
{"formula": "Sr2Ni3Zn2", "space_group": "C2/m", "property": "plasma frequency and Fermi velocity", "method": {"name": "r²SCAN", "program": "The DFT code and BoltzTraP2 26.3.1", "known_error": "In our tests on 28 metals, its plasma frequencies missed the measured ones by 13% in the median and were mostly too high, most of all in the magnets Fe and FeSn, at 1.7 and 2.6 times the measured."}, "notes": ["BoltzTraP2 interpolated the bands from 3172 irreducible k-points. The sums over the Fermi surface are at 300 K, without spin–orbit coupling. The plasma frequency is Drude's, unscreened. All electrons are taken to have one mean free path λ, which isn't calculated. Correlations that make electrons heavier are left out."], "structure": {"cell": {"a": 11.164, "b": 4.094, "c": 6.531, "beta": 103.16}, "sites": [["Sr", "4i", 0.3245, 0, 0.2881], ["Ni", "2a", 0, 0, 0], ["Ni", "4i", 0.0485, 0, 0.3653], ["Zn", "4i", 0.418, 0, 0.816]], "relaxed_in": "r²SCAN", "starting_structure": "a calculated one from the Alexandria database"}, "values": {"plasma_frequency_eV": 3.23, "rms_fermi_velocity_1e5_m_per_s": 3.77, "resistivity_times_mean_free_path_1e-16_ohm_m2": 20.1, "lowest_plasma_frequency_eV": 2.41, "highest_plasma_frequency_eV": 4.1, "resistivity_times_mean_free_path_along_best_axis_1e-16_ohm_m2": 14.0, "resistivity_times_mean_free_path_along_worst_axis_1e-16_ohm_m2": 32.8}, "ground_state": {"method": "r²SCAN", "program": "dft", "energy_above_hull_meV_per_atom": 55, "magnetic_order": "none"}, "notes_on_the_results": {"notes": ["The plasma frequency is 4.10 eV along b, 2.96 at 5° from c and 2.41 at 5° from the normal to the bc plane, with a root mean square of 3.23. On their own k-mesh, these sums have 0.58 states per eV and atom at the Fermi level.", "The resistivity times λ is 14.0 × 10⁻¹⁶ Ω m² along b, 21.3 at 4° from c and 32.8 at 4° from the normal to the bc plane, with a harmonic mean of 20.1."]}, "run_times": {"this_property": ["r²SCAN single point with band energies, 8 runs (7 atoms, 300 k-points): from 10 s (bands at 164 k-points) to 26 s (bands at 1,586 k-points) on 16 vCPUs (AMD EPYC), summing to 2.2 min.", "BoltzTraP2, band interpolation and Boltzmann transport, 3 runs (7 atoms, 4 bands): from 4 s (164 irreducible k-points) to 9 s (1,132 irreducible k-points) on 4 vCPUs, summing to 17 s.", "BoltzTraP2, band interpolation and Boltzmann transport (7 atoms, 4 bands, 3,172 irreducible k-points): 23 s on 32 vCPUs (Intel Xeon).", "Together these used 49 vCPU-minutes."]}}